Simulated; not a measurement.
{"formula": "Ag2SeF6", "space_group": "C2/m", "property": "dielectric response", "method": {"name": "r²SCAN perturbation theory, at 0 K", "program": "dft"}, "notes": ["The indices and the reflectance, at normal incidence, hold well below the gap and above the vibrations, and the polarisability is by Clausius and Mossotti's relation. A single permittivity is a mean over directions, and the single index and the reflectance follow from the mean electronic permittivity. The principal indices are listed lowest first, and the birefringence is their spread.", "Tensors have x along a and y in the plane of a and b, and a Born tensor is that of the atom at its site's listed position, with a row for each direction of the field. An element's sites are numbered in the structure's order.", "The listed frequencies are harmonic, at Γ and transverse, with each degenerate set given once, and a negative one is imaginary. Stability away from Γ wasn't calculated.", "The remaining notes are on the crystal's structure and ground state.", "r²SCAN puts Cu's and Ag's filled d levels too high, so such a compound's gap is typically 1 to 2 eV too narrow, and can close."], "caution": "Some of these results are doubtful; see the notes after them.", "values": {"static_permittivity": null, "electronic_permittivity": 3.31, "ionic_permittivity": null, "refractive_index": 1.82, "principal_refractive_indices": [1.797, 1.797, 1.864], "birefringence": 0.068, "reflectance_below_the_gap": 0.084, "electronic_polarisability_Å3_per_formula_unit": 13.6, "static_permittivity_tensor": null, "electronic_permittivity_tensor": [[3.23, 0, 0.02], [0, 3.23, 0], [0.02, 0, 3.47]], "born_charges_e": [{"site": "Ag", "mean": 1.44, "tensor": [[1.19, 0, 0.12], [0, 1.51, 0], [0.21, 0, 1.61]]}, {"site": "Se", "mean": 5.05, "tensor": [[5.18, 0, 0.2], [0, 4.4, 0], [0.12, 0, 5.56]]}, {"site": "F1", "mean": -1.3, "tensor": [[-2.8, 0, -0.05], [0, -0.38, 0], [-0.15, 0, -0.73]]}, {"site": "F2", "mean": -1.33, "tensor": [[-0.49, 0.13, -0.08], [0.03, -1.67, -1.14], [-0.06, -1.05, -1.83]]}], "infrared_active_frequencies_cm-1": [-169, -112, 47, 78, 115, 150, 182, 189, 256, 323, 331, 344], "permittivity_that_each_adds": null, "other_optical_frequencies_cm-1": [-19, 58, 95, 110, 117, 129, 210, 227, 245, 380, 384, 518], "highest_polar_longitudinal_frequency_cm-1": 496}, "structure": {"cell": {"a": 6.747, "b": 7.323, "c": 5.803, "beta": 113.77}, "sites": [["Ag", "4i", 0.3525, 0, 0.6293], ["Se", "2a", 0, 0, 0], ["F", "4i", 0.2938, 0, 0.0199], ["F", "8j", 0.0867, 0.1786, 0.2724]], "relaxed_in": "r²SCAN", "starting_structure": "a calculated one from the Alexandria database"}, "ground_state": {"method": "r²SCAN", "program": "dft", "energy_above_hull_meV_per_atom": 56, "magnetic_order": "none"}, "notes_on_the_results": {"notes": ["The static permittivity is too unsure to count as a result. A vibration at Γ is imaginary, at 169i cm⁻¹, so in r²SCAN the crystal would distort, unless zero-point motion or heat holds it. The ions' response holds only at a minimum. Moving the atoms along the vibration at 169i cm⁻¹ would lower the space group to C2. From the electrons and the real vibrations alone, the static permittivity would be 7.43 along b, and from 7.00 to 71.2 in the plane of a and c, with a mean of 28.5. That leaves out a polar vibration that came out imaginary or at zero, so a real crystal's value may be far higher for a field along that vibration's dipole.", "The lowest optical vibration's kinetic energy is 98% F, and the highest one's 100% F.", "By site, the lowest vibration's kinetic energy is 91% F2.", "The structure's symmetry forbids piezoelectricity."], "on_the_method": {"known_error": "In our tests against measurements, in r²SCAN, electronic permittivities under 5, in transition metals' compounds, were typically 10% off (4 crystals)."}}, "run_times": {"this_property": ["r²SCAN DFPT Γ-point phonons, permittivity and Born charges with their ground state (9 atoms, 100 k-points, further k-points of its own for the field's response): 27 s on 16 vCPUs (Intel Xeon)."]}}